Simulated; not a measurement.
{"formula": "CrSb2", "space_group": "Pnnm", "property": "relaxed structure and ground state", "method": {"name": "r²SCANh", "program": "dft", "in_general": "The crystal is relaxed with density functional theory in a plane-wave PAW code, using r²SCANh, a hybrid of r²SCAN with a tenth of exact exchange, with spin. DFT starts from a learned potential's guess (PET-MAD or PET-OMat) where that lies near the starting structure, and from the starting structure too where the guess goes far. A few collinear magnetic orders are tried wherever a moment survives, and the relaxation keeps the starting symmetry unless such an order lowers it. All this is at 0 K, for perfectly ordered crystals, without zero-point energy, spin–orbit coupling, a Hubbard U or long-range dispersion forces. Here r²SCAN relaxes each crystal first and searches its magnetic orders. r²SCANh then relaxes it again on a coarser k-mesh, and its energy is corrected to the usual mesh by the change that r²SCAN shows between the two. That leaves an error of about 2 meV per atom in an insulator, and up to 20 in a metal. Where both functionals give a crystal no moments and a gap of over 0.15 eV, and r²SCAN shows that the coarser mesh displaces its structure, that is corrected in the same way.", "caveats": ["In a magnetic alloy or element, r²SCANh has several states of the d orbitals, and one of lower symmetry may lie below this one. In our tests in HSE06 one did in four of eight such metals, by 0.04 to 0.21 eV per atom. Opposed spins can themselves lower the symmetry and reach such a state, so the difference between the two orders may be off by as much."]}, "notes": ["In a magnetic alloy or element, r²SCANh has several states of the d orbitals, and one of lower symmetry may lie below this one. In our tests in HSE06 one did in four of eight such metals, by 0.04 to 0.21 eV per atom. Opposed spins can themselves lower the symmetry and reach such a state, so the difference between the two orders may be off by as much.", "r²SCANh began from r²SCAN's result, and ran on a coarser k-mesh. Its energy is corrected to the usual mesh by the change that r²SCAN shows between the two, which in a metal leaves it uncertain by 5 to 20 meV per atom."], "caution": "Some of these results are doubtful; see the notes after them.", "values": {"volume_Å3_per_atom": 23.55, "density_g_per_cm3": 6.95, "formation_energy_eV_per_atom": -0.118, "band_gap_eV": 0.0, "magnetic_order": "antiferromagnetic", "net_spin_moment_μB_per_formula_unit": 0.0, "largest_atomic_spin_moment_μB": 3.35}, "structure": {"cell": {"a": 6.138, "b": 6.983, "c": 3.297}, "sites": [["Cr", "2a", 0, 0, 0], ["Sb", "4g", 0.1729, 0.3654, 0]], "relaxed_in": "r²SCANh", "starting_structure": "a measured one from the Crystallography Open Database", "before_relaxation": {"space_group": "Pnnm", "cell": {"a": 6.027, "b": 6.874, "c": 3.272}, "sites": [["Cr", "2a", 0, 0, 0], ["Sb", "4g", 0.1764, 0.3638, 0]]}}, "measured": ["Measured at an unlisted temperature: a = 6.027 Å, b = 6.874 Å and c = 3.272 Å (Acta Chemica Scandinavica A 33, 469, 1979; COD 9012573). The relaxed volume is 4.2% larger. In the measured cell, the relaxed fractional coordinates put every atom within 0.03 Å of its measured place."], "notes_on_the_results": {"notes": ["Relaxed CrSb₂: space group Pnnm, 6 atoms in the primitive cell, 23.55 Å³ per atom, 6.95 g/cm³", "Neighbours: Cr has 6 Sb at 2.76 Å and 2 Cr at 3.30 Å. Sb has 3 Cr at 2.76 Å and 3 Sb (1 at 2.84 and 2 at 3.30 Å).", "Formation energy: −0.118 eV per atom, from antiferromagnetic bcc Cr (space group Im-3m) and rhombohedral Sb (space group R-3m).", "Magnetism: antiferromagnetic, with no net moment. Spins are opposed in all of the Cr–Cr pairs at 3.30 Å. The spins form alternating (011) layers, 3.0 Å apart. The moments within atomic spheres, whose radii are about 0.4 of each atom's shortest bond and so grow with it, are Cr ±3.33, Sb ±0.08 μB. r²SCAN searched the magnetic orders from 14 collinear starts, and its best with opposed spins was then relaxed in r²SCANh, as were parallel spins. In r²SCANh it lies 42 meV per Cr below them, give or take 60 on these k-meshes, which is too little to rank them. In r²SCAN itself, the best order with opposed spins lies 71 meV per Cr below parallel spins.", "This order shifts atoms by up to 0.02 Å, which is averaged out in the structure above.", "r²SCAN had relaxed the crystal to 23.43 Å³ per atom.", "Band gap (r²SCANh): none, so it is a metal. The run keeps the crystal's symmetry, so it would miss a gap that needs orbitals or charges to order."]}, "run_times": {"this_calculation": ["r²SCAN single point, 19 runs (spin-polarised): from 6 s (6 atoms, 60 k-points) to 31 s (6 atoms, 600 k-points) on 4 vCPUs (AMD EPYC), summing to 5.9 min.", "r²SCAN single point, 13 runs (spin-polarised): from 7 s (12 atoms, 120 k-points, light settings) to 1.9 min (24 atoms, 160 k-points) on 16 vCPUs, summing to 5.5 min.", "r²SCAN relaxation, 5 runs (spin-polarised): from 13 s (12 atoms, 128 k-points, 6 steps) to 1.9 min (24 atoms, 81 k-points, 7 steps) on 16 vCPUs, summing to 4.0 min.", "r²SCANh single point, 4 runs (spin-polarised): from 71 s (6 atoms, 96 k-points) to 11 min (12 atoms, 48 k-points) on 16 vCPUs, summing to 23 min.", "r²SCANh relaxation, 2 runs (spin-polarised): 3.4 min (6 atoms, 96 k-points, 4 steps) and 22 min (12 atoms, 48 k-points, 6 steps) on 16 vCPUs (AMD EPYC).", "Together these used 16 vCPU-hours."]}}